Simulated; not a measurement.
{"material": "Fd-3m ZnGa₂O₄(100) on Fm-3m TiC(100)", "what": "A dielectric film's permittivity, and the inverse capacitance of its ideal interface, calculated in r²SCAN+rVV10", "check_against_measurements": "The interface capacitance from this method failed its check against measurements, so it is only an ideal, abrupt interface's and shouldn't be taken for a real device's. On six measured capacitors it did worse than guessing, being about 60 m²/F too low for two of amorphous Al₂O₃, for which sapphire stood in, and from 7 too low to 9 too high for the others. The permittivities were far better than guessing, but also missed the bars that were set beforehand: the static one through a few crystals with soft modes, and the electronic one narrowly.", "cell": {"method": "Both lattices are from r²SCAN+rVV10 in VASP, and the electrode is strained to fit the film. This is the pair's smallest fit, whose faces needn't be those that would grow. The learned potential PET-MAD, with D3's dispersion, relaxed 32 placings and chose the endings and how the two lie. r²SCAN+rVV10 in our DFT code then relaxed the stack to 0.01 eV/Å, within any symmetry that it nearly had, and with the electrode's last 3 Å held where that potential left it. The DFT runs have no spin. It wasn't searched for unstable modes, and nothing tests whether the two would react.", "film": {"bulk_lattice_lengths_A": [8.322, 8.322, 8.322], "atoms": 77, "thickness_between_outer_atoms_A": 23.0, "plane_at_the_interface_before_relaxing": "1 Ga and 2 O"}, "electrode": {"bulk_lattice_lengths_A": [4.326, 4.326, 4.326], "atoms": 40, "thickness_between_outer_atoms_A": 9.0, "plane_at_the_interface_before_relaxing": "4 Ti and 4 C", "strain_in_the_plane": "−3.8% and −3.8%"}, "shortest_distance_across": "2.03 Å, from the electrode's Ti to the film's O"}, "with_frozen_ions": {"method": "r²SCAN+rVV10, with electrons and then holes drawn in by a charged sheet over the film. The ions are frozen.", "program": "our DFT code", "no_value": "The gate changed the filling of the film's own levels by more than our limit, which is 2% of the added carriers, with both electrons and holes. That says nothing of a real stack's leakage, since this functional's gaps are too narrow and the levels may belong to the film's cut faces."}, "bulk_crystal": {"method": "The dielectric response of the film's bulk crystal in r²SCAN+rVV10, along the film's normal, at 0 K and in a fixed cell", "program": "our DFT code", "known_error": "Against measurements, the electronic value was 5% too high on average (41 crystals). The static one was a median of 5% off (43), but up to 60% too high where a mode is soft, and over three times too high in rutile.", "pressure_at_this_lattice_GPa": -1.0, "static_permittivity": 10.5, "electronic_permittivity": 3.87}, "structure": {"about": "As relaxed above. The first 77 atoms are the film's.", "cell_in_the_plane_A": [[5.885, 0.0], [0.0, 5.885]], "symbols": "O O Ga Zn O O Ga Ga O O Zn O O Ga Ga O O Zn O O Ga Ga O O Zn O O Ga Ga O O Zn O O Ga Ga O O Zn O O Ga Ga O O Zn O O Ga Ga O O Zn O O Ga Ga O O Zn O O Ga Ga O O Zn O O Ga Ga O O Zn Ga O O Ti C Ti C Ti C Ti C Ti C Ti C Ti C Ti C Ti C Ti C Ti C Ti C Ti C Ti C Ti C Ti C Ti C Ti C Ti C Ti C", "positions_A": "1.22 0.96 39.96; 4.30 5.60 40.01; 2.84 0.50 39.63; 5.80 0.05 38.96; 2.82 4.17 37.85; 2.94 1.59 37.89; 1.43 2.87 37.71; 4.30 3.00 37.65; 5.77 1.66 37.64; -0.06 4.25 37.72; 2.88 5.80 36.73; 4.48 2.97 35.71; 1.27 2.92 35.74; -0.04 4.42 35.70; 5.80 1.47 35.68; 1.27 0.00 35.60; 4.49 5.87 35.59; 2.86 2.94 34.61; -0.07 1.32 33.70; -0.05 4.55 33.70; 4.35 -0.02 33.61; 1.41 0.00 33.60; 2.88 4.55 33.50; 2.88 1.32 33.50; -0.06 2.94 32.58; 1.54 0.00 31.62; 4.21 -0.01 31.62; 2.88 1.46 31.53; 2.88 4.41 31.53; 4.21 2.94 31.44; 1.54 2.94 31.44; -0.06 -0.01 30.49; 2.88 4.27 29.54; 2.88 1.60 29.55; 1.41 2.94 29.46; 4.35 2.94 29.46; -0.06 1.60 29.36; -0.06 4.27 29.36; 2.88 -0.01 28.42; 4.49 2.94 27.47; 1.27 2.94 27.47; -0.07 4.41 27.38; -0.07 1.47 27.38; 1.27 -0.01 27.29; 4.49 -0.01 27.29; 2.88 2.94 26.35; -0.07 1.33 25.39; -0.06 4.55 25.39; 4.35 -0.01 25.31; 1.41 -0.01 25.32; 2.88 4.54 25.21; 2.88 1.33 25.21; -0.06 2.94 24.27; 1.55 -0.01 23.33; 4.20 -0.01 23.32; 2.87 1.46 23.23; 2.87 4.41 23.23; 4.21 2.94 23.13; 1.55 2.94 23.14; -0.07 5.88 22.23; 2.87 4.28 21.22; 2.87 1.60 21.22; 1.42 2.94 21.15; 4.35 2.94 21.18; -0.03 1.60 21.11; -0.03 4.27 21.11; 2.89 5.88 20.04; 4.51 2.94 19.21; 1.18 2.94 19.11; 5.76 4.44 19.17; 5.76 1.43 19.17; 1.23 -0.01 18.76; 4.58 -0.01 19.11; 2.87 2.94 18.04; 2.09 5.88 17.00; 3.17 4.43 16.99; 3.17 1.44 16.99; 3.20 4.41 6.12; 4.67 2.94 6.00; 4.67 2.94 8.25; 3.20 4.41 8.23; 3.20 4.41 10.43; 4.67 2.94 10.44; 4.65 2.94 12.62; 3.20 4.41 12.66; 3.23 4.38 14.96; 4.70 2.94 14.86; 0.26 4.41 6.12; 1.73 2.94 6.00; 1.73 2.94 8.25; 0.26 4.41 8.23; 0.26 4.41 10.44; 1.73 2.94 10.43; 1.75 2.94 12.63; 0.26 4.41 12.65; 0.25 4.40 14.72; 1.71 2.94 14.84; 3.20 1.47 6.12; 4.67 5.88 6.00; 4.67 5.88 8.25; 3.20 1.46 8.23; 3.20 1.47 10.43; 4.67 5.88 10.43; 4.65 5.88 12.63; 3.20 1.46 12.66; 3.23 1.49 14.96; 4.69 5.88 14.84; 0.26 1.47 6.12; 1.73 5.88 6.00; 1.73 5.88 8.25; 0.26 1.46 8.23; 0.26 1.47 10.44; 1.73 5.88 10.44; 1.75 5.88 12.61; 0.26 1.46 12.65; 0.25 1.48 14.72; 1.69 5.88 15.00"}, "run_times": ["structure search with the learned potential PET-MAD and D3 (117 atoms): 305 s on 16 vCPUs (Intel Xeon).", "r²SCAN+rVV10 relaxation of the stack in our DFT code (117 atoms): 562 s on 16 vCPUs (AMD EPYC).", "r²SCAN+rVV10 gating of the stack with frozen ions in our DFT code, 2 runs (117 atoms): 712 to 720 s each on 16 vCPUs (AMD EPYC).", "r²SCAN+rVV10 dielectric response of the bulk crystal in our DFT code (14 atoms): 44 s on 16 vCPUs (AMD EPYC)."]}